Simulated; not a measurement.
{"formula": "La2CuN2F2", "space_group": "I4/mmm", "property": "optical response and colour of a metal", "method": {"name": "r²SCAN", "program": "dft", "known_error": "In our tests on 21 metals, its reflectance near 633 nm missed the measured one by 4 percentage points in the median, but by 19 to 28 in copper, TiN and AuAl₂, and in an earlier test by 38 in VN."}, "notes": ["The spectrum is that of independent particles, without local fields or spin–orbit coupling. The free electrons' damping isn't calculated, but taken as 0.1 eV. The transitions between bands are smeared by 0.1 eV, and their lifetimes, which would smooth peaks and dips, are left out.", "A reflectance is a flat surface's at normal incidence, and the colour is that of its mirror reflection in daylight. They and ε are means over polarisations. The film is free-standing and has that mean ε, and the sunlight is AM1.5G. The sphere is far smaller than the wavelength, and a value for a range is a mean over photon energy. The dip is the lowest clear local minimum from 390 to 750 nm, and its place is only rough.", "r²SCAN misplaces the f levels of La, so the transitions from or to them are unreliable.", "The lowest plasmon is taken as the first energy at which ε₁ rises through zero with an ε₂ under 2, or under 5 if that zero is sharp. The strongest peak of energy loss can lie far higher. Over 8 eV ε₁ often grazes zero, so the plasmon can be many eV wide, and another zero could have counted. Its energy hasn't been tested against measurement."], "structure": {"cell": {"a": 4.007, "c": 13.002}, "sites": [["La", "4e", 0, 0, 0.3767], ["Cu", "2a", 0, 0, 0], ["N", "4c", 0, 0.5, 0], ["F", "4d", 0, 0.5, 0.25]], "relaxed_in": "r²SCAN", "starting_structure": "a calculated one from the Materials Project"}, "values": {"unscreened_plasma_energy_of_free_electrons_eV": 3.45, "least_unscreened_plasma_energy_over_polarisations_eV": 0.01, "polarisation_of_plasmon_and_onset": "across c", "lowest_plasmon_eV": 11.45, "interband_onset_eV": 0.99, "reflectance_percent": {"450 nm": 13, "550 nm": 12, "633 nm": 20, "650 nm": 22}, "permittivity_at_633_nm": {"ε1": 2.0, "ε2": 1.5}, "dip_in_reflectance": {"wavelength_nm": 550, "reflectance_percent": 12}, "interband_ε2": {"0.5 eV": 0.0, "0.75 eV": 0.0, "1 eV": 0.82, "1.25 eV": 2.5, "1.5 eV": 2.0, "2 eV": 1.3, "3 eV": 1.5, "5 eV": 2.9}, "colour_CIELAB": {"L*": 43, "a*": 9, "b*": 0, "C*": 9}, "sunlight_absorbed_by_an_opaque_piece_percent": 67, "daylight_through_a_10_nm_film_percent": 85, "width_of_hyperbolic_range_eV": 0.97, "absorption_of_a_small_sphere_in_water_um2_per_um3": {"400 to 700 nm": 12, "700 to 1350 nm": 20}, "mean_interband_ε2_from_800_to_2500_nm": 1.1}, "ground_state": {"method": "r²SCAN", "program": "dft", "energy_above_hull_meV_per_atom": 128, "magnetic_order": "none"}, "notes_on_the_results": {"notes": ["The free electrons' plasma energy is 3.45 eV (4.2 across c and 0.0 along c). The plasmon is given for light polarised across c, where the crystal conducts best. That polarisation's ε₁ first rises through zero at 1.96 eV, but with an ε₂ of 2.1 that is too damped to count as a plasmon. With such a loss a zero counts only if its width is under a fifth of its energy, and this one's width is 0.79 eV. The lowest zero that is sharp, or has little loss, is the plasmon at 11.45 eV.", "Up to 8 eV, the mean ε₂ of the transitions between bands has local peaks of 2.4 at 1.3 eV, 4.6 at 3.9 eV, 3.6 at 4.7 eV and 6.4 at 7.5 eV. For light polarised across c, the ε₂ of the transitions between bands first reaches 1 at 0.99 eV. A clear window, in which it stays under 1 just above the plasmon, is looked for only where the plasmon lies under 5 eV.", "At 633 nm, depending on the polarisation, it reflects 20% across c and 18% along c, a contrast of 3 points by the unrounded values.", "Between 0.5 and 5 eV, a small sphere of it in water absorbs with its most prominent peak at 1.52 eV, where its cross-section for each volume is 28 μm² per μm³ and ε is −2.4 + 3.5i for the polarisation that absorbs most. The sphere's plasmon needs ε₁ near −3.5 and a small ε₂.", "From 0.3 eV, the lowest energy that is looked at, to 1.27 eV the crystal is hyperbolic: ε₁ is negative for one polarisation and positive for another, and in both larger in size than ε₂. The loss matters least at 0.80 eV, where ε is −20 + 3.4i across c and 5.4 + 0.00i along c. Its upper end is set by the negative ε₁, and just beyond it ε is −4.4 + 4.5i across c."]}, "run_times": {"this_property": ["r²SCAN single point with independent-particle optics (7 atoms, 576 k-points, 90 bands, k·p interpolation between the k-points): 50 s on 4 vCPUs (AMD EPYC)."]}}